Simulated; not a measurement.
{"formula": "Cu10Te4S13", "space_group": "Cm", "property": "point defect", "of": {"defect": "S vacancy", "site": ["S", "4b", 0.3693, 0.3747, 0.5203]}, "method": {"name": "HSE06 supercell at one k-point, with the atoms held where r²SCAN left them after a search in PBEsol, and corrected for its size", "program": "VASP 6.6.1, with our DFT code for the band gap and the permittivities, and pydefect 0.10.1 for the correction", "known_error": "Seven anion vacancies' levels were 0.5 eV from measured ones on average."}, "notes": ["The remaining notes are on the crystal's structure and ground state.", "r²SCAN puts Cu's and Ag's filled d levels too high, so such a compound's gap is typically 0.6 to 1.1 eV too narrow, and can close."], "caution": "Some of these results are doubtful; see the notes after them.", "structure": {"cell": {"a": 10.142, "b": 14.619, "c": 8.914, "beta": 124.49}, "sites": [["Cu", "2a", 0, 0, 0], ["Cu", "2a", 0.4311, 0, 0.9897], ["Cu", "4b", 0.0952, 0.3742, 0.7456], ["Cu", "4b", 0.2147, 0.2545, 0.4976], ["Cu", "4b", 0.3305, 0.1098, 0.2265], ["Cu", "4b", 0.3356, 0.3747, 0.2451], ["Te", "2a", 0.2112, 0, 0.5283], ["Te", "2a", 0.6991, 0, 0.4696], ["Te", "4b", 0.4698, 0.2646, 0.9831], ["S", "2a", 0.2286, 0, 0.02], ["S", "2a", 0.7419, 0, 0.7711], ["S", "2a", 0.9631, 0, 0.2229], ["S", "4b", 0.0781, 0.3867, 0.9921], ["S", "4b", 0.1995, 0.2363, 0.7438], ["S", "4b", 0.3419, 0.1263, 0.4807], ["S", "4b", 0.3693, 0.3747, 0.5203], ["S", "4b", 0.453, 0.2401, 0.2453]], "relaxed_in": "r²SCAN", "starting_structure": "a calculated one from the Open Quantum Materials Database"}, "values": {"host_band_gap_eV": 1.25, "stable_charges": [0], "further_charges_may_be_stable": true, "transition_levels": []}, "ground_state": {"method": "r²SCAN", "program": "our DFT code", "energy_above_hull_meV_per_atom": 19, "magnetic_order": "none"}, "notes_on_the_results": {"notes": ["Charges from +2 to 0 were calculated, in a supercell of 54 atoms whose images lie 10.1 Å apart. There, at one mean-value k-point, away from Γ, VASP relaxed eight defect structures with PBEsol, and then, with r²SCAN, the best at each charge that the defect held. A relaxation stops, often at its first step in the second functional, once it is predicted to gain under 4 meV more in the first or 8 meV in the second, and that gain is counted. One that runs out of steps may have up to 50 meV left. The size correction (after Kumagai and Oba) uses a static permittivity of 12.5 to 13.7 by axis. Of three sites it is on the one that is lowest at a charge of +2, by 0.21 and 0.65 eV in PBEsol. Its other charges were started only there, and on another site its levels may differ. Of the eight sites that S has, only three were calculated.", "VASP then ran HSE06 on one of the defect's structures and on the perfect cell, with the atoms held. Those are the states that were stable in r²SCAN or might become so, and the hybrid hasn't tested any other charge. The valence-band top is the perfect cell's highest level, moved by r²SCAN's step from its k-point to the true top, and the gap of 1.2 eV is HSE06's by our DFT code. These values leave out spin–orbit coupling, which narrows the ground state's gap by 0.02 eV.", "The defect is neutral at every Fermi level, with no level found in the gap. No positive state was found to be stable in the gap. No negative state was found to be stable in the gap.", "Counting from the valence-band top, the study from r²SCAN's energies, in the same gap, has no level in the gap.", "At a charge of 0, its 2 nearest Cu (at first 2.28 Å away) move about 0.65 Å outwards, and its nearest Te (at first 2.38 Å away) moves about 0.35 Å inwards.", "No run was made at a negative charge, since the search stops where PBEsol shows no level of the defect's own for more electrons, so such a state isn't ruled out."]}, "run_times": {"this_property": ["Our DFT code, HSE06 single point with band energies (27 atoms, 3×3×3 k-mesh, bands at 5 k-points): 6.3 min on 32 vCPUs (AMD EPYC).", "Our DFT code, r²SCAN single point with band energies (27 atoms, 32 k-points, bands at 4 k-points): 13 s on 16 vCPUs (AMD EPYC).", "Our DFT code, r²SCAN DFPT Γ-point phonons, permittivity and Born charges with their ground state (27 atoms, 45 k-points, 135-point k-mesh for the density and further k-points of its own for the field's response): 14 min on 16 vCPUs (AMD EPYC).", "pydefect, finite-size charge corrections, 5 runs: 2 s each on 4 vCPUs (Intel Xeon), summing to 10 s.", "Its runs, timed or not, include those on the perfect crystal, and the semilocal search for the defect's structures."]}}